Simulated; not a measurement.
{"series": "Ions by the loss of X from AlFX, in the gas", "what_changes": "the ligand X", "about": "These values are gathered from the members' own records, and the series may have further members that aren't given here. A pair of members is compared in the methods that have both. The methods disagree on it if two put it in opposite orders, each by more than any stated margin, and it's otherwise too close to tell if one is within that margin. Signs are counted likewise. A percentage is null where the mean size is within the margin. Agreement between methods doesn't show that they're right.", "quantities": [{"quantity": "the threshold at 0 K of dissociative attachment, with the electron on what is lost, in eV", "methods_and_checks": ["A threshold is the least energy that an electron has to bring for the parts at rest, with no barrier or resonance calculated, and a negative one means that the step gives out energy. Single points in PySCF, in a triple-zeta basis with diffuse functions (quadruple zeta for CCSD(T)), on ωB97X-D3(BJ) structures, with a shared spin–orbit shift and, unless the value is vertical, zero-point energy. A member may never have been made. Each ion has the lowest form that any start reached. Other isomers weren't searched for, and may lie lower. Thresholds of attachment aren't checked against measurements."], "members": [{"member": "e⁻ + AlHF → AlF + H⁻ (X = H)", "ωB97M-V": 0.46, "PBE0-D3(BJ)": 0.85, "r²SCAN-D4": 0.96, "B2GP-PLYP-D3(BJ)": 0.87, "CCSD(T)": 0.65}, {"member": "e⁻ + AlF2 → AlF + F⁻ (X = F)", "ωB97M-V": 0.97, "PBE0-D3(BJ)": 1.28, "r²SCAN-D4": 1.51, "B2GP-PLYP-D3(BJ)": 1.2, "CCSD(T)": 1.19}, {"member": "e⁻ + AlFCl → AlF + Cl⁻ (X = Cl)", "ωB97M-V": -0.87, "PBE0-D3(BJ)": -0.52, "r²SCAN-D4": -0.34, "B2GP-PLYP-D3(BJ)": -0.62, "CCSD(T)": -0.68}, {"member": "e⁻ + AlFBr → AlF + Br⁻ (X = Br)", "ωB97M-V": -1.25, "PBE0-D3(BJ)": -0.9, "r²SCAN-D4": -0.74, "B2GP-PLYP-D3(BJ)": -0.99, "CCSD(T)": -1.1}, {"member": "e⁻ + AlFI → AlF + I⁻ (X = I)", "ωB97M-V": -1.71, "PBE0-D3(BJ)": -1.33, "r²SCAN-D4": -1.2, "B2GP-PLYP-D3(BJ)": -1.41, "CCSD(T)": -1.57}, {"member": "e⁻ + AlF(NH2) → AlF + NH2⁻ (X = NH2, amido)", "ωB97M-V": 1.48, "PBE0-D3(BJ)": 1.85, "r²SCAN-D4": 1.99, "B2GP-PLYP-D3(BJ)": 1.73, "CCSD(T)": 1.61}, {"member": "e⁻ + AlF(OH) → AlF + OH⁻ (X = OH, hydroxo)", "ωB97M-V": 1.38, "PBE0-D3(BJ)": 1.72, "r²SCAN-D4": 1.9, "B2GP-PLYP-D3(BJ)": 1.59, "CCSD(T)": 1.51}], "agreement": {"margin": 0.05, "all methods": {"on_each_member's_sign": {"agree": 7, "disagree": 0}, "on_each_pair's_order": {"agree": 21, "disagree": 0}}, "PBE0-D3(BJ) against ωB97M-V": {"on_each_member's_sign": {"agree": 7, "disagree": 0}, "on_each_pair's_order": {"agree": 21, "disagree": 0}, "mean_difference": 0.356, "mean_absolute_difference_as_percent_of_the_mean_size": 30.7, "mean_absolute_difference_in_changes_between_members_as_percent_of_their_mean_size": 2.0}, "r²SCAN-D4 against ωB97M-V": {"on_each_member's_sign": {"agree": 7, "disagree": 0}, "on_each_pair's_order": {"agree": 21, "disagree": 0}, "mean_difference": 0.517, "mean_absolute_difference_as_percent_of_the_mean_size": 44.6, "mean_absolute_difference_in_changes_between_members_as_percent_of_their_mean_size": 1.0}, "B2GP-PLYP-D3(BJ) against ωB97M-V": {"on_each_member's_sign": {"agree": 7, "disagree": 0}, "on_each_pair's_order": {"agree": 21, "disagree": 0}, "mean_difference": 0.273, "mean_absolute_difference_as_percent_of_the_mean_size": 23.5, "mean_absolute_difference_in_changes_between_members_as_percent_of_their_mean_size": 4.5}, "CCSD(T) against ωB97M-V": {"on_each_member's_sign": {"agree": 7, "disagree": 0}, "on_each_pair's_order": {"agree": 21, "disagree": 0}, "mean_difference": 0.164, "mean_absolute_difference_as_percent_of_the_mean_size": 14.2, "mean_absolute_difference_in_changes_between_members_as_percent_of_their_mean_size": 2.6}}}, {"quantity": "the threshold at 0 K of dissociative ionisation, in eV", "methods_and_checks": ["A threshold is the least energy that an electron has to bring for the parts at rest, with no barrier or resonance calculated, and a negative one means that the step gives out energy. Single points in PySCF, in a triple-zeta basis with diffuse functions (quadruple zeta for CCSD(T)), on ωB97X-D3(BJ) structures, with a shared spin–orbit shift and, unless the value is vertical, zero-point energy. A member may never have been made. Each ion has the lowest form that any start reached. Other isomers weren't searched for, and may lie lower. The check that follows covers only the members that are marked as within it. On 16 measured thresholds of dissociative ionisation (of halomethanes, three hydrides and three carbonyls), ωB97M-V is off by a mean of 0.25 eV (2.1%), which passes the limit of 3% that was set beforehand, as do its trends."], "members": [{"member": "e⁻ + AlHF → AlF⁺ + H + 2 e⁻ (X = H)", "ωB97M-V": 10.98, "PBE0-D3(BJ)": 11.03, "r²SCAN-D4": 11.05, "B2GP-PLYP-D3(BJ)": 10.94, "CCSD(T)": 11.04}, {"member": "e⁻ + AlF2 → AlF⁺ + F + 2 e⁻ (X = F)", "ωB97M-V": 14.06, "PBE0-D3(BJ)": 14.09, "r²SCAN-D4": 14.21, "B2GP-PLYP-D3(BJ)": 14.12, "CCSD(T)": 14.2}, {"member": "e⁻ + AlFCl → AlF⁺ + Cl + 2 e⁻ (X = Cl)", "ωB97M-V": 12.47, "PBE0-D3(BJ)": 12.59, "r²SCAN-D4": 12.63, "B2GP-PLYP-D3(BJ)": 12.46, "CCSD(T)": 12.51}, {"member": "e⁻ + AlFBr → AlF⁺ + Br + 2 e⁻ (X = Br)", "ωB97M-V": 11.74, "PBE0-D3(BJ)": 11.95, "r²SCAN-D4": 12.0, "B2GP-PLYP-D3(BJ)": 11.81, "CCSD(T)": 11.82}, {"member": "e⁻ + AlFI → AlF⁺ + I + 2 e⁻ (X = I)", "ωB97M-V": 10.97, "PBE0-D3(BJ)": 11.23, "r²SCAN-D4": 11.21, "B2GP-PLYP-D3(BJ)": 11.07, "CCSD(T)": 11.04}, {"member": "e⁻ + AlF(NH2) → AlF⁺ + NH2 + 2 e⁻ (X = NH2, amido)", "ωB97M-V": 11.91, "PBE0-D3(BJ)": 11.98, "r²SCAN-D4": 11.93, "B2GP-PLYP-D3(BJ)": 11.94, "CCSD(T)": 12.0}, {"member": "e⁻ + AlF(OH) → AlF⁺ + OH + 2 e⁻ (X = OH, hydroxo)", "ωB97M-V": 12.84, "PBE0-D3(BJ)": 12.88, "r²SCAN-D4": 12.92, "B2GP-PLYP-D3(BJ)": 12.89, "CCSD(T)": 12.96}], "agreement": {"margin": 0.05, "all methods": {"on_each_member's_sign": {"agree": 7, "disagree": 0}, "on_each_pair's_order": {"agree": 19, "disagree": 1, "too_close_to_tell": 1}}, "PBE0-D3(BJ) against ωB97M-V": {"on_each_member's_sign": {"agree": 7, "disagree": 0}, "on_each_pair's_order": {"agree": 19, "disagree": 0, "too_close_to_tell": 2}, "mean_difference": 0.111, "mean_absolute_difference_as_percent_of_the_mean_size": 0.9, "mean_absolute_difference_in_changes_between_members_as_percent_of_their_mean_size": 8.0}, "r²SCAN-D4 against ωB97M-V": {"on_each_member's_sign": {"agree": 7, "disagree": 0}, "on_each_pair's_order": {"agree": 19, "disagree": 1, "too_close_to_tell": 1}, "mean_difference": 0.14, "mean_absolute_difference_as_percent_of_the_mean_size": 1.2, "mean_absolute_difference_in_changes_between_members_as_percent_of_their_mean_size": 8.3}, "B2GP-PLYP-D3(BJ) against ωB97M-V": {"on_each_member's_sign": {"agree": 7, "disagree": 0}, "on_each_pair's_order": {"agree": 20, "disagree": 0, "too_close_to_tell": 1}, "mean_difference": 0.0371, "mean_absolute_difference_as_percent_of_the_mean_size": 0.4, "mean_absolute_difference_in_changes_between_members_as_percent_of_their_mean_size": 4.4}, "CCSD(T) against ωB97M-V": {"on_each_member's_sign": {"agree": 7, "disagree": 0}, "on_each_pair's_order": {"agree": 20, "disagree": 0, "too_close_to_tell": 1}, "mean_difference": 0.0857, "mean_absolute_difference_as_percent_of_the_mean_size": 0.7, "mean_absolute_difference_in_changes_between_members_as_percent_of_their_mean_size": 3.2}}}]}